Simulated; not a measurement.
{"formula": "KFe(SO4)2", "space_group": "C2/m", "property": "electric field gradients and quadrupole couplings", "method": {"name": "r²SCAN+U (U = 2.5 eV on Fe)", "program": "dft", "known_error": "In our tests on 74 crystals, none a known magnet or with a U, 83 quadrupole couplings lay typically 10% from the measured ones, but small ones can be far off, and in four salts with nearly degenerate d orbitals Fe's Mössbauer splittings were mostly 1.6 to 3 times too large."}, "notes": ["The gradients are for atoms at rest. Vzz is the tensor's principal value of largest size. A coupling is the size of eQVzz/h, for the isotope's tabulated quadrupole moment Q (Stone, IAEA, INDC(NDS)-0833, 2021). A site's number counts its element's sites in the structure's order.", "The gradients are those of the magnetic state, whose order, uneven filling of the orbitals or slight distortion can give a site a gradient or an asymmetry that the structure's symmetry forbids. Where it makes a site's atoms differ, the largest is given. An NQR line leaves out the hyperfine field of that order, which would split it.", "The remaining notes are on the crystal's structure and ground state.", "In our tests on oxides, the gap in r²SCAN with a U missed measured ones by 0.5 eV on average, and was about as often too wide as too narrow.", "r²SCAN+U can choose the wrong magnetic order, or give one to a crystal that really has none."], "structure": {"cell": {"a": 8.153, "b": 5.19, "c": 7.867, "beta": 95.31}, "sites": [["K", "2a", 0, 0, 0], ["Fe", "2c", 0, 0, 0.5], ["S", "4i", 0.372, 0, 0.7025], ["O", "4i", 0.2398, 0, 0.5605], ["O", "4i", 0.3128, 0, 0.8702], ["O", "8j", 0.0232, 0.2676, 0.317]], "relaxed_in": "r²SCAN+U (U = 2.5 eV on Fe)", "starting_structure": "a measured one from the Crystallography Open Database"}, "values": {"sites": {"K": {"Vzz_1e21_V_per_m2": -1.7, "asymmetry": 0.14, "Vzz_axis": "at 38° to its shortest bond (to O)", "isotope": "39K", "quadrupole_coupling_size_MHz": 2.48, "highest_NQR_line_MHz": 1.25}, "Fe": {"Vzz_1e21_V_per_m2": 1.7, "asymmetry": 0.62}, "S": {"Vzz_1e21_V_per_m2": -2.94, "asymmetry": 0.2, "isotope": "33S", "quadrupole_coupling_size_MHz": 4.94, "highest_NQR_line_MHz": 2.48}, "O1": {"Vzz_1e21_V_per_m2": 14.5, "asymmetry": 0.16, "isotope": "17O", "quadrupole_coupling_size_MHz": 9.01, "highest_NQR_line_MHz": 2.69}, "O2": {"Vzz_1e21_V_per_m2": 12.7, "asymmetry": 0.05, "isotope": "17O", "quadrupole_coupling_size_MHz": 7.85, "highest_NQR_line_MHz": 2.35}, "O3": {"Vzz_1e21_V_per_m2": 14.3, "asymmetry": 0.19, "isotope": "17O", "quadrupole_coupling_size_MHz": 8.83, "highest_NQR_line_MHz": 2.63}}}, "ground_state": {"method": "r²SCAN+U", "program": "dft", "energy_above_hull_meV_per_atom": 0, "magnetic_order": "antiferromagnetic"}, "run_times": {"this_property": ["r²SCAN+U single point with electric field gradients (24 atoms, 128 k-points, spin-polarised): 51 s on 16 vCPUs (AMD EPYC)."]}}